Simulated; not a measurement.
{"formula": "WMo2PtN", "space_group": "P4/mmm", "property": "plasma frequency and Fermi velocity", "method": {"name": "r²SCAN", "program": "The DFT code and BoltzTraP2 26.3.1", "known_error": "In our tests on 28 metals, its plasma frequencies missed the measured ones by 13% in the median and were mostly too high, most of all in the magnets Fe and FeSn, at 1.7 and 2.6 times the measured."}, "notes": ["BoltzTraP2 interpolated the bands from 693 irreducible k-points. The sums over the Fermi surface are at 300 K, without spin–orbit coupling. The plasma frequency is Drude's, unscreened. All electrons are taken to have one mean free path λ, which isn't calculated. Correlations that make electrons heavier are left out."], "structure": {"cell": {"a": 4.086, "c": 4.075}, "sites": [["W", "1a", 0, 0, 0], ["Mo", "2e", 0, 0.5, 0.5], ["Pt", "1c", 0.5, 0.5, 0], ["N", "1b", 0, 0, 0.5]], "relaxed_in": "r²SCAN", "starting_structure": "a calculated one from the Alexandria database"}, "values": {"plasma_frequency_eV": 5.64, "rms_fermi_velocity_1e5_m_per_s": 5.02, "resistivity_times_mean_free_path_1e-16_ohm_m2": 8.04, "lowest_plasma_frequency_eV": 5.46, "highest_plasma_frequency_eV": 5.73, "resistivity_times_mean_free_path_along_best_axis_1e-16_ohm_m2": 7.81, "resistivity_times_mean_free_path_along_worst_axis_1e-16_ohm_m2": 8.56}, "ground_state": {"method": "r²SCAN", "program": "dft", "energy_above_hull_meV_per_atom": 126, "magnetic_order": "none"}, "notes_on_the_results": {"notes": ["The plasma frequency is 5.73 eV in the ab plane and 5.46 along c, with a root mean square of 5.64. On their own k-mesh, these sums have 0.66 states per eV and atom at the Fermi level.", "The resistivity times λ is 7.81 × 10⁻¹⁶ Ω m² in the ab plane and 8.56 along c, with a harmonic mean of 8.04."]}, "run_times": {"this_property": ["r²SCAN single point with band energies, 4 runs (5 atoms, 640 k-points): from 8 s (bands at 115 k-points) to 16 s (bands at 320 k-points) on 4 vCPUs (AMD EPYC), summing to 46 s.", "r²SCAN single point with band energies (5 atoms, 640 k-points, bands at 693 k-points): 6 s on 16 vCPUs (AMD EPYC).", "BoltzTraP2, band interpolation and Boltzmann transport, 3 runs (5 atoms): from 5 s (5 bands, 115 irreducible k-points) to 9 s (6 bands, 693 irreducible k-points) on 4 vCPUs (Intel Xeon), summing to 21 s.", "Together these used 6.1 vCPU-minutes."]}}